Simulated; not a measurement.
{"formula": "CaYCuSe3", "space_group": "P2_1/m", "property": "Bader charges", "method": {"name": "r²SCAN, with Bader's analysis of the density", "program": "our DFT code", "known_error": "In our tests on over 100 crystals, our DFT code's and VASP's mean charges of an element differed by 0.01 e in the median, and by about 0.3 e at most, in perchlorates, where our DFT code's match a calculation with all the electrons."}, "notes": ["Sites are numbered by element in the order of the structure's list, and are given only where an element's atoms differ by 0.05 e or more.", "A Bader charge is not an oxidation state: in a salt it's usually smaller, and in an alloy it also counts how the atoms share the space.", "Our own script averages the atoms' charges, and gives any maximum of the density on a bond between two like atoms of a non-metal or metalloid to those atoms.", "The remaining notes are on the crystal's structure and ground state.", "r²SCAN puts Cu's and Ag's filled d levels too high, so such a compound's gap is typically 0.6 to 1.1 eV too narrow, and can close."], "caution": "The crystal's structure or ground state is in some doubt; see the notes after the results.", "structure": {"cell": {"a": 8.256, "b": 3.987, "c": 8.957, "beta": 102.48}, "sites": [["Ca", "2e", 0.1859, 0.25, 0.2442], ["Y", "2e", 0.6741, 0.25, 0.1715], ["Cu", "2e", 0.0792, 0.25, 0.5801], ["Se", "2e", 0.0904, 0.25, 0.8587], ["Se", "2e", 0.5759, 0.25, 0.8383], ["Se", "2e", 0.7695, 0.25, 0.4923]], "relaxed_in": "r²SCAN", "starting_structure": "a calculated one from the Alexandria database"}, "values": {"mean_charges_e": {"Ca": 1.52, "Y": 1.95, "Cu": 0.27, "Se": -1.25}, "charges_of_unlike_sites_e": {"Se1": -1.29, "Se2": -1.39, "Se3": -1.06}, "mean_basin_volumes_Å3": {"Ca": 14.3, "Y": 14.9, "Cu": 13.8, "Se": 33.6}}, "ground_state": {"method": "r²SCAN", "program": "our DFT code", "energy_above_hull_meV_per_atom": 6, "magnetic_order": "none"}, "notes_on_the_results": {"notes": ["The remaining notes are on the crystal's structure and ground state.", "The crystal lies 6 meV per atom above another structure of this formula, one from OQMD in space group Pnma."]}, "run_times": {"this_property": ["Our DFT code, r²SCAN single point with Bader charges (12 atoms, 150 k-points): 45 s on 4 vCPUs (AMD EPYC)."]}}